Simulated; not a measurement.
{"formula": "Ti2Pd3In2", "space_group": "R-3m", "property": "relaxed structure and formation energy", "method": {"name": "r²SCAN", "program": "dft", "known_error": "On alloys and other crystals with few anions or none in our tests, it missed measured formation enthalpies by 0.05 eV per atom and volumes by 1.5% on average. Its competing phases and elements may have used any of our builds. Put on one zero, their energies agreed within 0.13 meV per atom in nine of ten, but about one magnetic run in fifty ended in another state."}, "notes": ["A learned potential took the relaxation's first steps, and DFT finished it. No distortion of lower symmetry was looked for, except any that an order of spins or orbitals brings, so the crystal may be unstable against one.", "The hull is built from a list of measured and predicted phases of these elements, in the same method. Most of those were relaxed by a learned potential and then loosely by DFT, which in a few left the potential's cell as it was.", "In our tests the cohesive energies of 22 transition metals missed by 0.4 eV per atom on average, and a compound carries its elements' errors in proportion.", "The states at the Fermi level are averaged over about 0.1 eV.", "A label such as Pd1 counts that element's sites, in the structure's order.", "The formation energy is relative to ω-Ti (lower in r²SCAN than its usual form), fcc Pd (ferromagnetic in r²SCAN, unlike the real metal; the moments lower that metal by about 10 meV per Pd atom) and tetragonal In.", "Our list of phases has no other structure of this formula, so none was compared."], "caution": "Some of these results are doubtful; see the notes after them.", "values": {"formation_energy_eV_per_atom": -0.488, "energy_above_hull_meV_per_atom": 83, "cohesive_energy_eV_per_atom": 4.27, "band_gap_eV": 0.0, "states_at_fermi_level_per_eV_per_atom": 0.48, "unenhanced_sommerfeld_coefficient_mJ_per_K2_per_mol_of_atoms": 1.13, "density_g_per_cm3": 8.49, "volume_Å3_per_atom": 18.0, "magnetic_order": "antiferromagnetic", "kind_of_order_is_decided_in_this_method": false, "net_moment_μB_per_formula_unit": 0.0, "dimensions_of_bonding": 3, "is_polar": false, "nearest_neighbours_Å": {"Ti–Pd": 2.6, "Pd–In": 2.83}, "neighbours": {"Ti": "7 Pd (1 at 2.60, 3 at 2.65 and 3 at 2.78 Å), 3 In at 3.16 Å and 3 Ti at 3.29 Å", "Pd1": "6 Ti at 2.78 Å, 2 In at 2.83 Å and 6 Pd at 3.03 Å", "Pd2": "4 Ti (1 at 2.60 and 3 at 2.65 Å), 4 In (1 at 2.84 and 3 at 2.87 Å) and 3 Pd at 3.03 Å", "In": "5 Pd (1 at 2.83, 1 at 2.84 and 3 at 2.87 Å), 3 In at 3.04 Å and 3 Ti at 3.16 Å"}, "lowest_mixture_of_other_formulas": [{"formula": "Pd2TiIn", "space_group": "Fm-3m", "share_of_atoms": 0.714, "formation_energy_eV_per_atom": -0.619, "structure_is_from": "the Materials Project"}, {"formula": "Ti3Pd2In3", "space_group": "P-62m", "share_of_atoms": 0.286, "formation_energy_eV_per_atom": -0.451, "structure_is_from": "OQMD"}], "energy_above_that_mixture_meV_per_atom": 83}, "structure": {"cell": {"a": 4.481, "c": 21.742}, "sites": [["Ti", "6c", 0, 0, 0.3801], ["Pd", "3a", 0, 0, 0], ["Pd", "6c", 0, 0, 0.2606], ["In", "6c", 0, 0, 0.1302]], "relaxed_in": "r²SCAN", "before_relaxation": {"source": "a calculated one from the Alexandria database", "space_group": "R-3m", "cell": {"a": 4.51, "c": 21.923}, "sites": [["Ti", "6c", 0, 0, 0.3803], ["Pd", "3a", 0, 0, 0], ["Pd", "6c", 0, 0, 0.2614], ["In", "6c", 0, 0, 0.1299]]}}, "notes_on_the_results": {"notes": ["The magnetic order is undecided, since the lowest states are too close to rank with confidence. Only some starts reach its moments, and DFT often gives such a metal moments that the real one lacks, so this one's may not be real."]}, "run_times": {"relaxation_and_ground_state": ["The learned potential PET-MAD, first guess at the structure, which DFT may not use (7 atoms): 9 s on 4 vCPUs (AMD EPYC).", "r²SCAN single point, 10 runs: from 9 s (7 atoms, 256 k-points, spin-polarised, light settings) to 52 s (14 atoms, 128 k-points, spin-polarised, light settings) on 4 vCPUs, summing to 4.0 min.", "r²SCAN single point, 4 runs (14 atoms, 128 k-points, spin-polarised, light settings): 11 to 29 s each on 16 vCPUs, summing to 87 s.", "r²SCAN relaxation (7 atoms, 338 k-points, 5 steps): 20 s on 4 vCPUs (AMD EPYC).", "r²SCAN relaxation (7 atoms, 864 k-points, spin-polarised, 4 steps): 33 s on 16 vCPUs (Intel Xeon).", "r²SCAN single point with band energies (7 atoms, 864 k-points, bands at 180 k-points, spin-polarised): 19 s on 16 vCPUs (AMD EPYC).", "Together these used 55 vCPU-minutes."]}}